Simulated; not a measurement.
{"formula": "C16H12N8S2", "space_group": "P-1", "property": "electric field gradients and quadrupole couplings", "method": {"name": "r²SCAN+rVV10", "program": "dft", "known_error": "In our tests on 74 crystals, 83 quadrupole couplings of various elements lay typically 10% from the measured ones, and within 25% four times in five, though small ones can be far off."}, "notes": ["The gradients are for atoms at rest. Vzz is the tensor's principal value of largest size. A coupling is the size of eQVzz/h, for the isotope's tabulated quadrupole moment Q (Stone, IAEA, INDC(NDS)-0833, 2021). A site's number counts its element's sites in the structure's order.", "Our tests had no ²H, and no ¹⁴N in a molecule. Where water or a CH₃, NH₃ or NH₄ group turns, a measured coupling is an average, and can be far smaller.", "The remaining notes are on the crystal's structure and ground state.", "In a crystal of molecules, the gap in r²SCAN+rVV10 was typically 35 to 45% narrower than by G₀W₀ in our tests."], "caution": "Some of these results are doubtful; see the notes after them.", "values": {"sites": {"C1": {"Vzz_1e21_V_per_m2": 3.84, "asymmetry": 0.04}, "C2": {"Vzz_1e21_V_per_m2": 2.92, "asymmetry": 0.62}, "C3": {"Vzz_1e21_V_per_m2": 2.95, "asymmetry": 0.16}, "C4": {"Vzz_1e21_V_per_m2": 3.32, "asymmetry": 0.24}, "C5": {"Vzz_1e21_V_per_m2": 2.27, "asymmetry": 0.67}, "C6": {"Vzz_1e21_V_per_m2": -2.42, "asymmetry": 0.33}, "C7": {"Vzz_1e21_V_per_m2": -1.91, "asymmetry": 0.53}, "C8": {"Vzz_1e21_V_per_m2": -1.42, "asymmetry": 0.58}, "H1": {"Vzz_1e21_V_per_m2": 2.83, "asymmetry": 0.03, "isotope": "2H", "quadrupole_coupling_size_MHz": 0.196, "highest_NQR_line_MHz": 0.148}, "H2": {"Vzz_1e21_V_per_m2": 2.91, "asymmetry": 0.08, "isotope": "2H", "quadrupole_coupling_size_MHz": 0.201, "highest_NQR_line_MHz": 0.155}, "H3": {"Vzz_1e21_V_per_m2": 2.74, "asymmetry": 0.21, "isotope": "2H", "quadrupole_coupling_size_MHz": 0.189, "highest_NQR_line_MHz": 0.152}, "H4": {"Vzz_1e21_V_per_m2": 2.84, "asymmetry": 0.08, "isotope": "2H", "quadrupole_coupling_size_MHz": 0.196, "highest_NQR_line_MHz": 0.151}, "H5": {"Vzz_1e21_V_per_m2": 2.91, "asymmetry": 0.06, "isotope": "2H", "quadrupole_coupling_size_MHz": 0.201, "highest_NQR_line_MHz": 0.154}, "H6": {"Vzz_1e21_V_per_m2": 2.73, "asymmetry": 0.05, "isotope": "2H", "quadrupole_coupling_size_MHz": 0.189, "highest_NQR_line_MHz": 0.144}, "N1": {"Vzz_1e21_V_per_m2": -9.09, "asymmetry": 0.19, "Vzz_axis": "at 58° to its shortest bond (to C)", "isotope": "14N", "quadrupole_coupling_size_MHz": 4.49, "highest_NQR_line_MHz": 3.58}, "N2": {"Vzz_1e21_V_per_m2": -7.47, "asymmetry": 0.95, "Vzz_axis": "at 46° to its shortest bond (to C)", "isotope": "14N", "quadrupole_coupling_size_MHz": 3.69, "highest_NQR_line_MHz": 3.64}, "N3": {"Vzz_1e21_V_per_m2": -8.26, "asymmetry": 0.56, "Vzz_axis": "at 73° to the line to its nearest atom, an H", "isotope": "14N", "quadrupole_coupling_size_MHz": 4.08, "highest_NQR_line_MHz": 3.63}, "N4": {"Vzz_1e21_V_per_m2": -9.49, "asymmetry": 0.29, "Vzz_axis": "at 45° to its shortest bond (to C)", "isotope": "14N", "quadrupole_coupling_size_MHz": 4.69, "highest_NQR_line_MHz": 3.86}, "S": {"Vzz_1e21_V_per_m2": 15.5, "asymmetry": 0.63, "isotope": "33S", "quadrupole_coupling_size_MHz": 26.0, "highest_NQR_line_MHz": 13.8}}}, "structure": {"cell": {"a": 5.358, "b": 7.608, "c": 9.685, "alpha": 93.26, "beta": 93.48, "gamma": 103.29}, "sites": [["C", "2i", -0.0136, 0.0694, 0.2452], ["C", "2i", 0.1738, 0.8365, 0.5458], ["C", "2i", 0.2108, 0.9507, 0.666], ["C", "2i", 0.2074, 0.2048, 0.2771], ["C", "2i", 0.2262, 0.3174, 0.3988], ["C", "2i", 0.2802, 0.7262, 0.0414], ["C", "2i", 0.457, 0.4645, 0.4336], ["C", "2i", 0.4934, 0.4024, 0.7886], ["H", "2i", 0.0333, 1.0206, 0.8476], ["H", "2i", 0.1429, 0.7705, 0.9736], ["H", "2i", 0.209, 0.4136, 0.6441], ["H", "2i", 0.3199, 0.8493, 0.4716], ["H", "2i", 0.3882, 0.0529, 0.6893], ["H", "2i", 0.3606, 0.2242, 0.2075], ["N", "2i", 0.0374, 0.2941, 0.4865], ["N", "2i", 0.3452, 0.3244, 0.8821], ["N", "2i", 0.3971, 0.4747, 0.6771], ["N", "2i", 0.4777, 0.2506, 0.9785], ["S", "2i", 0.1872, 0.6088, 0.1842]], "relaxed_in": "r²SCAN+rVV10", "starting_structure": "a measured one from the Crystallography Open Database"}, "ground_state": {"method": "r²SCAN+rVV10", "program": "dft", "energy_above_hull_meV_per_atom": 275, "magnetic_order": "none"}, "notes_on_the_results": {"notes": ["By Löwdin's projections, N1's p orbital along the axis of Vzz holds 1.58 electrons, and the two across it 1.16 each on average; N3's p orbital along the axis of Vzz holds 1.62 electrons, and the two across it 1.23 each on average; N4's p orbital along the axis of Vzz holds 1.55 electrons, and the two across it 1.10 each on average. These counts move charge from anions to cations, so they compare only between sites with like neighbours, and to about 0.03 electron. In our tests such counts followed large changes of a gradient, but not always those of about 10%.", "Where the asymmetry is near 1, Vzz's sign and axis say little.", "The remaining notes are on the crystal's structure and ground state.", "Its volume ends 6% smaller than in the measured structure from which it began. The calculation leaves out thermal and zero-point expansion."]}, "run_times": {"this_property": ["r²SCAN+rVV10 single point with electric field gradients (38 atoms, 105 k-points): 8 s on 16 vCPUs (AMD EPYC).", "r²SCAN+rVV10 single point (38 atoms, 105 k-points): 20 s on 16 vCPUs (AMD EPYC).", "Together these used 7.5 vCPU-minutes."]}}